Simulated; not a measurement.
{"material": "CuPd(110) on TaN(10−10) (tungsten carbide structure)", "family": "metal films on conducting carbides and nitrides", "design": {"metal": "CuPd(110)", "substrate": "theta-TaN(10-10)"}, "interface": "CuPd(110) on TaN(10−10) (tungsten carbide structure)", "metal_structure": "caesium chloride", "model": "A clean film on a clean face, at 0 K. It is strained to a common cell with at least six of its atoms to a layer, and never to a smaller one or a multiple of that, even where the two lattices match, so it usually meets the face at many different sites. The work of adhesion is the work to part them, or twice the metal's surface energy if that is less. The contact angle follows from it by the Young–Dupré equation.", "method": "r²SCAN+rVV10 with PAW at 450 eV, in the DFT code. The learned potential PET-MAD searched for the face's reconstruction and the film's placing, and DFT relaxed the lowest that it found, with the ceramic's lower half held and the film's outer layers rigid. There is no dipole correction. Each material's crystal and surface energy, and an insulator's band edges, were calculated once beforehand, and aren't among this design's timed runs.", "check_against_measurements": {"summary": "The work of adhesion was compared with published wetting, mostly read at second hand (Samsonov 1980, Xiao 1996, Nicholas 1998, Frage 2002, and others). Nearly all is of liquid drops, whose works were divided by 0.78, the median ratio of the liquids' measured tensions to the calculated surface energies. Only six pairs on these crystals were scored, too few for a verdict. Changes between Ag, Cu, Co and Ni on TiN were 0.89 J/m² off, against 1.68 for predicting none. The one change of substrate was 2.7 J/m² off, against a single doubtful angle for Co on ZrN, so the least change is supported only for a change of metal. On TiN and TiC, Ag, Cu, Co and Sn came out 0.5 to 1.2 J/m² too high. Pairs that reacted in the laboratory or were disputed were left out, though some are allowed here, such as Co on TiC. The angle was not scored, and the height is unchecked. Those six are all on the rock salt structure. Two that were found later, Cu on Mo₂C and Ag on Ti₂SnC, were missed by 0.1 and 0.2 J/m². The second was calculated to wet fully, so its value is just twice silver's surface energy. The other structures are unchecked, as are films of Sb, Bi and compounds.", "properties": {"work of adhesion": {"bar": "missed, with an error in a change of 1.30 J/m² where at most 0.45 was allowed, on 4 independent changes where 8 were needed", "least_change_taken_as_resolved": "1.5 J/m²"}}}, "warnings": ["The film is perfectly ordered, and none of its elements is let gather at a face. Its contact angle is only formal."], "work_of_adhesion_J_per_m2": 2.31, "work_to_part_J_per_m2": 2.31, "work_to_part_before_sides_relax_J_per_m2": 2.46, "work_to_part_by_PET_MAD_J_per_m2": 1.33, "given_back_as_sides_relax_J_per_m2": {"film": 0.1, "ceramic": 0.05}, "contact_angle_degrees": 79, "metal_surface_energy_J_per_m2": 1.95, "ceramic_surface_energy_mean_of_both_faces_J_per_m2": 2.44, "first_layer_above_highest_ceramic_atom_angstrom": 1.95, "first_layer_to_nearest_ceramic_atom": {"Cu–Ta": {"least_angstrom": 2.8, "mean_angstrom": 2.91, "film_atoms": 6, "film_atoms_near_the_least": 6, "near_means_within_angstrom": 0.35}, "Cu–N": {"least_angstrom": 1.95, "mean_angstrom": 2.24, "film_atoms": 6, "film_atoms_near_the_least": 4, "near_means_within_angstrom": 0.35}, "Pd–Ta": {"least_angstrom": 2.76, "mean_angstrom": 2.89, "film_atoms": 6, "film_atoms_near_the_least": 6, "near_means_within_angstrom": 0.35}, "Pd–N": {"least_angstrom": 2.11, "mean_angstrom": 2.27, "film_atoms": 6, "film_atoms_near_the_least": 5, "near_means_within_angstrom": 0.35}}, "in_the_top_angstrom_of_a_cell_of_the_bare_face": "1 N and 1 Ta", "area_angstrom2": 75.9, "film_principal_strains": [0.0299, -0.0122], "angle_as_laid_between_film_shortest_in_plane_bond_and_face_shortest_repeat_degrees": 34.1, "k_mesh": [3, 3, 1], "crystals": ["TaN is indexed in P-6m2, with a = 2.930 Å, c = 2.880 Å, as DFT relaxed it. It started from the Crystallography Open Database's entry 1538016, which PET-MAD relaxed first.", "CuPd is indexed in Pm-3m, with a = 2.966 Å, as DFT relaxed it. It started from the Crystallography Open Database's entry 9008813, which PET-MAD relaxed first."], "structure_relaxed_by_PET_MAD": {"cell_angstrom": [[-8.789, 0.0, 0.0], [2.93, -8.64, 0.0], [0.0, 0.0, 27.93]], "elements": ["Ta", "Ta", "Ta", "Ta", "Ta", "Ta", "Ta", "Ta", "Ta", "N", "N", "N", "N", "N", "N", "N", "N", "N", "Ta", "Ta", "Ta", "Ta", "Ta", "Ta", "Ta", "Ta", "Ta", "N", "N", "N", "N", "N", "N", "N", "N", "N", "Ta", "Ta", "Ta", "Ta", "Ta", "Ta", "Ta", "Ta", "Ta", "N", "N", "N", "N", "N", "N", "N", "N", "N", "Ta", "Ta", "Ta", "Ta", "Ta", "Ta", "Ta", "Ta", "Ta", "N", "N", "N", "N", "N", "N", "N", "N", "N", "Pd", "Pd", "Pd", "Pd", "Pd", "Pd", "Cu", "Cu", "Cu", "Cu", "Cu", "Cu", "Pd", "Pd", "Pd", "Pd", "Pd", "Pd", "Cu", "Cu", "Cu", "Cu", "Cu", "Cu", "Pd", "Pd", "Pd", "Pd", "Pd", "Pd", "Cu", "Cu", "Cu", "Cu", "Cu", "Cu", "Pd", "Pd", "Pd", "Pd", "Pd", "Pd", "Cu", "Cu", "Cu", "Cu", "Cu", "Cu"], "positions_angstrom": [[-1.488, -7.217, 5.958], [-4.418, -7.217, 5.958], [1.441, -7.217, 5.958], [-1.488, -4.337, 5.958], [-4.418, -4.337, 5.958], [1.441, -4.337, 5.958], [-1.488, -1.457, 5.958], [-4.418, -1.457, 5.958], [-7.348, -1.457, 5.958], [-0.025, -5.778, 5.5], [-2.955, -5.778, 5.5], [-5.885, -5.778, 5.5], [-0.025, -2.898, 5.5], [-2.955, -2.898, 5.5], [-5.885, -2.898, 5.5], [-0.025, -0.018, 5.5], [-2.955, -0.018, 5.5], [-5.885, -0.018, 5.5], [0.0, -5.761, 8.303], [-2.93, -5.761, 8.303], [-5.859, -5.761, 8.303], [0.0, -2.881, 8.303], [-2.93, -2.881, 8.303], [-5.859, -2.881, 8.303], [0.0, -0.001, 8.303], [-2.93, -0.001, 8.303], [-5.859, -0.001, 8.303], [-1.465, -4.32, 9.175], [-4.395, -4.32, 9.175], [1.465, -4.32, 9.175], [-1.465, -1.44, 9.175], [-4.395, -1.44, 9.175], [-7.324, -1.44, 9.175], [1.465, -7.2, 9.175], [-1.465, -7.2, 9.175], [-4.395, -7.2, 9.175], [-1.46, -5.759, 10.87], [-4.389, -5.761, 10.861], [1.467, -5.759, 10.861], [-1.466, -2.88, 10.865], [-4.394, -2.882, 10.862], [-7.325, -2.881, 10.855], [-1.463, 0.001, 10.859], [-4.394, -0.001, 10.861], [-7.322, -0.0, 10.856], [0.002, -4.32, 11.709], [-2.923, -4.324, 11.713], [-5.856, -4.326, 11.692], [-0.002, -1.438, 11.699], [-2.932, -1.441, 11.708], [-5.863, -1.447, 11.7], [-5.855, -7.201, 11.7], [0.006, -7.198, 11.718], [-2.919, -7.203, 11.704], [0.011, -5.758, 13.476], [-2.922, -5.774, 13.463], [-5.846, -5.752, 13.444], [-0.003, -2.876, 13.448], [-2.931, -2.881, 13.468], [-5.87, -2.885, 13.434], [-0.006, 0.009, 13.442], [-2.928, 0.003, 13.448], [-5.86, -0.016, 13.447], [-1.455, -4.304, 14.147], [-4.388, -4.339, 14.094], [1.471, -4.306, 14.111], [-1.487, -1.405, 14.091], [-4.432, -1.466, 14.117], [-7.36, -1.438, 14.118], [1.5, -7.174, 14.142], [-1.442, -7.235, 14.146], [-4.365, -7.221, 14.076], [-7.684, -9.368, 16.101], [-9.784, -16.203, 16.123], [-6.767, -12.097, 16.151], [-11.372, -10.37, 16.062], [-5.756, -14.686, 16.331], [-10.666, -13.455, 16.131], [-9.16, -11.408, 16.316], [-5.103, -9.906, 16.03], [-8.251, -14.162, 16.286], [-4.246, -12.601, 16.046], [-10.108, -8.079, 16.018], [-3.522, -15.735, 16.021], [-9.64, -9.738, 18.207], [-5.741, -8.428, 18.182], [-8.697, -12.741, 18.35], [-4.745, -11.25, 18.18], [-7.679, -15.615, 18.285], [-3.751, -14.124, 18.19], [-7.209, -10.602, 18.266], [-12.099, -9.09, 18.197], [-6.225, -13.365, 18.342], [-11.106, -11.923, 18.192], [-5.202, -16.334, 18.183], [-10.14, -14.886, 18.265], [-7.693, -9.106, 20.333], [-9.646, -16.306, 20.333], [-6.717, -11.986, 20.333], [-11.6, -10.546, 20.333], [-5.74, -14.866, 20.333], [-10.623, -13.426, 20.333], [-9.158, -11.266, 20.333], [-5.252, -9.826, 20.333], [-8.182, -14.146, 20.333], [-4.275, -12.706, 20.333], [-10.135, -8.386, 20.333], [-3.298, -15.586, 20.333], [-9.646, -9.826, 22.43], [-5.74, -8.386, 22.43], [-8.67, -12.706, 22.43], [-4.763, -11.266, 22.43], [-7.693, -15.586, 22.43], [-3.787, -14.146, 22.43], [-7.205, -10.546, 22.43], [-12.088, -9.106, 22.43], [-6.228, -13.426, 22.43], [-11.111, -11.986, 22.43], [-5.252, -16.306, 22.43], [-10.135, -14.866, 22.43]]}, "structure_relaxed_by_DFT": {"cell_angstrom": [[-8.789, 0.0, 0.0], [2.93, -8.64, 0.0], [0.0, 0.0, 27.93]], "elements": ["Ta", "Ta", "Ta", "Ta", "Ta", "Ta", "Ta", "Ta", "Ta", "N", "N", "N", "N", "N", "N", "N", "N", "N", "Ta", "Ta", "Ta", "Ta", "Ta", "Ta", "Ta", "Ta", "Ta", "N", "N", "N", "N", "N", "N", "N", "N", "N", "Ta", "Ta", "Ta", "Ta", "Ta", "Ta", "Ta", "Ta", "Ta", "N", "N", "N", "N", "N", "N", "N", "N", "N", "Ta", "Ta", "Ta", "Ta", "Ta", "Ta", "Ta", "Ta", "Ta", "N", "N", "N", "N", "N", "N", "N", "N", "N", "Pd", "Pd", "Pd", "Pd", "Pd", "Pd", "Cu", "Cu", "Cu", "Cu", "Cu", "Cu", "Pd", "Pd", "Pd", "Pd", "Pd", "Pd", "Cu", "Cu", "Cu", "Cu", "Cu", "Cu", "Pd", "Pd", "Pd", "Pd", "Pd", "Pd", "Cu", "Cu", "Cu", "Cu", "Cu", "Cu", "Pd", "Pd", "Pd", "Pd", "Pd", "Pd", "Cu", "Cu", "Cu", "Cu", "Cu", "Cu"], "positions_angstrom": [[-1.488, -7.217, 5.958], [-4.418, -7.217, 5.958], [1.441, -7.217, 5.958], [-1.488, -4.337, 5.958], [-4.418, -4.337, 5.958], [1.441, -4.337, 5.958], [-1.488, -1.457, 5.958], [-4.418, -1.457, 5.958], [-7.348, -1.457, 5.958], [-0.025, -5.778, 5.5], [-2.955, -5.778, 5.5], [-5.885, -5.778, 5.5], [-0.025, -2.898, 5.5], [-2.955, -2.898, 5.5], [-5.885, -2.898, 5.5], [-0.025, -0.018, 5.5], [-2.955, -0.018, 5.5], [-5.885, -0.018, 5.5], [0.0, -5.761, 8.303], [-2.93, -5.761, 8.303], [-5.859, -5.761, 8.303], [0.0, -2.881, 8.303], [-2.93, -2.881, 8.303], [-5.859, -2.881, 8.303], [0.0, -0.001, 8.303], [-2.93, -0.001, 8.303], [-5.859, -0.001, 8.303], [-1.465, -4.32, 9.175], [-4.395, -4.32, 9.175], [1.465, -4.32, 9.175], [-1.465, -1.44, 9.175], [-4.395, -1.44, 9.175], [-7.324, -1.44, 9.175], [1.465, -7.2, 9.175], [-1.465, -7.2, 9.175], [-4.395, -7.2, 9.175], [-1.463, -5.761, 10.866], [-4.392, -5.762, 10.857], [1.463, -5.761, 10.859], [-1.466, -2.88, 10.859], [-4.395, -2.882, 10.858], [-7.326, -2.881, 10.854], [-1.466, -0.0, 10.855], [-4.396, -0.001, 10.86], [-7.324, -0.0, 10.854], [-0.002, -4.317, 11.703], [-2.927, -4.324, 11.708], [-5.86, -4.326, 11.686], [-0.005, -1.436, 11.694], [-2.934, -1.442, 11.705], [-5.866, -1.444, 11.695], [-5.859, -7.202, 11.694], [0.004, -7.199, 11.714], [-2.924, -7.202, 11.701], [0.005, -5.763, 13.446], [-2.933, -5.771, 13.438], [-5.852, -5.755, 13.412], [-0.009, -2.881, 13.42], [-2.933, -2.88, 13.436], [-5.864, -2.882, 13.409], [-0.005, 0.005, 13.41], [-2.927, -0.002, 13.427], [-5.865, -0.013, 13.424], [-1.461, -4.312, 14.088], [-4.399, -4.333, 14.03], [1.469, -4.306, 14.059], [-1.482, -1.414, 14.038], [-4.423, -1.46, 14.066], [-7.356, -1.443, 14.075], [1.497, -7.175, 14.098], [-1.449, -7.24, 14.1], [-4.38, -7.217, 14.024], [-7.665, -9.327, 16.022], [-9.765, -16.22, 16.052], [-6.77, -12.083, 16.062], [-11.419, -10.41, 16.006], [-5.775, -14.719, 16.186], [-10.649, -13.449, 16.053], [-9.158, -11.366, 16.225], [-5.123, -9.908, 15.96], [-8.24, -14.169, 16.171], [-4.253, -12.627, 15.98], [-10.124, -8.136, 15.949], [-3.493, -15.688, 15.969], [-9.64, -9.732, 18.103], [-5.751, -8.43, 18.09], [-8.681, -12.746, 18.224], [-4.743, -11.258, 18.087], [-7.691, -15.61, 18.172], [-3.754, -14.128, 18.088], [-7.208, -10.597, 18.167], [-12.103, -9.087, 18.118], [-6.213, -13.389, 18.224], [-11.099, -11.941, 18.12], [-5.214, -16.319, 18.095], [-10.147, -14.883, 18.171], [-7.691, -9.107, 20.211], [-9.644, -16.307, 20.211], [-6.715, -11.987, 20.211], [-11.598, -10.547, 20.211], [-5.738, -14.867, 20.211], [-10.621, -13.427, 20.211], [-9.156, -11.267, 20.211], [-5.25, -9.827, 20.211], [-8.18, -14.147, 20.211], [-4.273, -12.707, 20.211], [-10.133, -8.387, 20.211], [-3.296, -15.587, 20.211], [-9.644, -9.827, 22.308], [-5.738, -8.387, 22.308], [-8.668, -12.707, 22.308], [-4.761, -11.267, 22.308], [-7.691, -15.587, 22.308], [-3.785, -14.147, 22.308], [-7.203, -10.547, 22.309], [-12.086, -9.107, 22.309], [-6.226, -13.427, 22.309], [-11.109, -11.987, 22.309], [-5.25, -16.307, 22.309], [-10.133, -14.867, 22.309]]}, "run_times": ["search of a film's placings with PET-MAD (120 atoms): 68 s on 16 vCPUs (AMD EPYC).", "r²SCAN+rVV10 relaxation of a slab, 5 runs (48 to 120 atoms): 48 to 366 s each on 16 vCPUs (AMD EPYC)."]}